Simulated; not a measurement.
{"formula": "KAlTe2", "space_group": "I4/mcm", "property": "Seebeck coefficient against doping and temperature", "of": {"carriers": "holes"}, "method": {"name": "Boltzmann equation at a constant relaxation time, on HSE06's bands with spin–orbit coupling, as our own script fitted them to its levels and r²SCAN's", "program": "The DFT code and BoltzTraP2 26.3.1", "known_error": "In our only tests with gaps over 1 eV in r²SCAN, on three oxides and TiCoSb, whose gaps reach 2.2 eV, it fell short of all 14 measured coefficients, typically by a third."}, "notes": ["BoltzTraP2 interpolated the bands from 156 k-points that symmetry leaves distinct, and misses further points near the edges by about 1 meV.", "Each mass is that of one parabolic band with as many holes and the same conductivity or Seebeck coefficient.", "The values without an axis are for grains of all orientations side by side.", "While one sign of carrier conducts, the coefficient depends on how the relaxation time changes with energy, and not on its length. The second set of values has scattering in proportion to the density of states, which in doped crystals missed measurements by more, nearly always falling short, and sometimes had the wrong sign.", "The highest power factor is sought among the dopings of 10¹⁷ to 10²¹ per cm³ that give the coefficient the carriers' own sign, and leave the Fermi level within 0.5 eV of the gap.", "Doping only moves the Fermi level in the static crystal's bands, which is crude at 10²¹ per cm³. Phonon drag and polarons are left out, and whether the crystal can be so doped or so heated isn't calculated.", "The remaining notes are on the crystal's structure and ground state.", "The gap in r²SCAN+rVV10 is typically 20 to 30% too narrow, by our tests.", "With spin–orbit coupling a gap in r²SCAN+rVV10 is usually too narrow, so it needn't be nearer the real one than the gap without."], "structure": {"cell": {"a": 8.559, "c": 6.927}, "sites": [["K", "4a", 0, 0, 0.25], ["Al", "4b", 0, 0.5, 0.25], ["Te", "8h", 0.1654, 0.6654, 0]], "relaxed_in": "r²SCAN+rVV10", "starting_structure": "a calculated one from the Materials Project"}, "values": {"net_doping_per_cm3": [1e+18, 1e+19, 1e+20, 1e+21], "seebeck_coefficient_microvolt_per_K": {"300 K": [574, 378, 194, 52], "600 K": [664, 466, 271, 95], "900 K": [708, 509, 312, 123]}, "seebeck_coefficient_with_scattering_by_density_of_states_microvolt_per_K": {"300 K": [471, 282, 138, 39], "600 K": [603, 406, 221, 65], "900 K": [658, 460, 266, 86]}, "seebeck_coefficient_by_axis_microvolt_per_K": {"a": {"300 K": [568, 373, 190, 50], "600 K": [658, 460, 266, 91], "900 K": [702, 504, 306, 118]}, "c": {"300 K": [589, 393, 206, 58], "600 K": [678, 480, 284, 102], "900 K": [719, 521, 323, 131]}}, "conductivity_over_relaxation_time_1e18_per_ohm_m_s": {"300 K": [0.03, 0.3, 2.9, 28], "600 K": [0.029, 0.28, 2.8, 26], "900 K": [0.027, 0.27, 2.6, 24]}, "conductivity_over_relaxation_time_by_axis_1e18_per_ohm_m_s": {"a": {"300 K": [0.032, 0.32, 3.1, 27], "600 K": [0.029, 0.29, 2.9, 26], "900 K": [0.027, 0.27, 2.7, 23]}, "c": {"300 K": [0.025, 0.25, 2.5, 29], "600 K": [0.026, 0.27, 2.7, 28], "900 K": [0.026, 0.26, 2.6, 26]}}, "fermi_level_below_the_valence_band_top_eV": {"300 K": [-0.09, -0.03, 0.04, 0.2], "600 K": [-0.26, -0.14, -0.01, 0.18], "900 K": [-0.44, -0.26, -0.08, 0.16]}, "conductivity_mass_in_electron_masses": {"300 K": [0.95, 0.95, 0.96, 1.0], "600 K": [0.99, 0.99, 1.0, 1.1], "900 K": [1.1, 1.1, 1.1, 1.2]}, "seebeck_mass_in_electron_masses": {"300 K": [1.9, 1.9, 2.0, 1.8], "600 K": [1.9, 1.9, 1.9, 1.7], "900 K": [1.8, 1.8, 1.7, 1.6]}, "highest_power_factor_over_relaxation_time_1e10_W_per_m_K2_s": {"300 K": 12, "600 K": 29, "900 K": 40}, "doping_at_that_power_factor_per_cm3": {"300 K": 2e+20, "600 K": 4e+20, "900 K": 5e+20}, "seebeck_coefficient_at_that_power_factor_microvolt_per_K": {"300 K": 136, "600 K": 155, "900 K": 172}, "gap_of_these_bands_eV": 2.26}, "ground_state": {"method": "r²SCAN+rVV10", "program": "dft", "energy_above_hull_meV_per_atom": 0, "magnetic_order": "none"}, "notes_on_the_results": {"notes": ["The bands are r²SCAN's, corrected by a fit to HSE06's own levels at 36 k-points. Near the edges the fit misses a point that is left out of it by about 1 meV, on average.", "The bands have a gap of 2.26 eV, against a gap of 1.96 eV in r²SCAN with spin–orbit coupling.", "Within 0.3 eV of their top, the valence bands have maxima at Γ (one valley), at Γ (one valley, 0.10 eV lower) and at the zone-boundary point k = (1, 0, 0) (one valley, 0.27 eV lower). Here k is in the reciprocal axes of the conventional cell. Valleys with a barrier of under 15 meV between them count as one."]}, "run_times": {"this_property": ["r²SCAN single point, 2 runs (8 atoms): 5 s (32 k-points) and 9 s (192 k-points) on 4 vCPUs (AMD EPYC).", "r²SCAN single point with band energies, 2 runs (8 atoms, 32 k-points): 7 s (bands at 12 k-points) and 9 s (bands at 36 k-points) on 4 vCPUs (AMD EPYC).", "r²SCAN+SOC single point with band energies, 3 runs (8 atoms, 32 k-points): from 11 s (bands at 27 k-points) to 18 s (bands at 95 k-points) on 16 vCPUs (AMD EPYC), summing to 44 s.", "r²SCAN+SOC single point with band energies, 3 runs (8 atoms, 32 k-points): from 9 s (bands at 6 k-points) to 17 s (bands at 8 k-points) on 4 vCPUs, summing to 37 s.", "Gaussian-process model of a hybrid's correction to the bands, 3 runs: 1 s each on 4 vCPUs (AMD EPYC), summing to 3 s.", "HSE06+SOC single point with band energies, 2 runs (8 atoms, 3×3×3 k-mesh, light settings): 96 s (bands at 12 k-points) and 1.7 min (bands at 18 k-points) on 16 vCPUs (AMD EPYC).", "BoltzTraP2, band interpolation and Boltzmann transport (8 atoms, 7 bands, 156 irreducible k-points): 5 s on 4 vCPUs (AMD EPYC).", "BoltzTraP2, band interpolation and search for valleys (8 atoms, 7 bands, 156 irreducible k-points): 3 s on 4 vCPUs (AMD EPYC).", "Together these used 69 vCPU-minutes."]}}